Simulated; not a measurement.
{"formula": "NbO2", "space_group": "I4_1/a", "property": "a calculation that gave no result", "of": {"calculation": "a search for hops corrected by DFT", "settings": {"ion": "O", "by": "vacancy", "directions": 3}}, "method": {"name": "a search for hops corrected by DFT, for the crystal as relaxed in r²SCAN", "program": "UPET 0.3.1, and the DFT code"}, "structure": {"origin_choice": 2, "cell": {"a": 13.728, "c": 5.99}, "sites": [["Nb", "16f", 0.114, 0.1245, 0.4736], ["Nb", "16f", 0.1251, 0.3845, 0.2205], ["O", "16f", 0.0127, 0.3743, 0.9899], ["O", "16f", 0.0258, 0.3757, 0.5031], ["O", "16f", 0.125, 0.0129, 0.2573], ["O", "16f", 0.125, 0.0239, 0.7486]], "relaxed_in": "r²SCAN", "starting_structure": "a measured one from the Crystallography Open Database"}, "ground_state": {"method": "r²SCAN", "program": "dft", "energy_above_hull_meV_per_atom": 0, "magnetic_order": "none"}, "notes_on_the_results": {"notes": ["No barrier is given for O by vacancies in all three directions, since one candidate hop's saddle wasn't reached or wasn't sought, and the learned potential's rough energy halfway along it leaves open that this hop gives a lower path. The search ran in the learned potential PET-MAD, in a supercell of 96 atoms that repeats every 10.2 Å, with the crystal's lattice held. The vacancy is made by removing O²⁻, against a uniform background charge. As the potential relaxes it, without DFT, the vacancy is lowest at O1. It is 0.02 eV higher at O3, 0.03 eV higher at O2 and 0.04 eV higher at O4. In r²SCAN, with the potential's correction for the cell's size, O3 is the lowest, and O1 is 0.01 eV higher, O2 is 0.07 eV higher and O4 is 0.13 eV higher. Energies are counted from the vacancy's lowest form, and the potential's values, with the same correction for the cell's size, are in brackets. Those come from structures that the potential relaxed and DFT didn't. The vacancy's hops calculated in r²SCAN are one from O3 to O3, of 2.86 Å, with its saddle at 0.91 eV (1.06); one from O3 to O1, of 2.86 Å, at 1.02 eV (1.08); one from O1 to O2, of 2.75 Å, at 1.07 eV (1.04); one from O3 to O2, of 2.73 Å, at 1.09 eV (1.06). The potential's own energies, on structures that it relaxed and DFT didn't, give 1.08 eV. Taken as they stand, DFT's give a path in all three directions at 1.09 eV, which includes −0.03 eV for the cell's size, from structures that the potential relaxed and DFT didn't. That figure fails a check, so it may be far off, and doesn't count as a value. In the supercell the potential has 1.08 eV for the saddle that limits its own easiest path, and on the same structures, with no atom moved, a second potential, PET-OMat, has 1.03 eV.", "The remaining notes are on the crystal's structure and ground state.", "At its size, the gap in r²SCAN is typically 20 to 40% too narrow, by our tests, and can be under half the real one."]}, "run_times": {"this_calculation": ["The learned potential PET-MAD, relaxations and nudged elastic bands for a vacancy's hops (95 atoms, at least 19 paths, minima and saddles relaxed again with 287 atoms): 28 min on 16 vCPUs (AMD EPYC).", "The learned potential PET-MAD, finite-difference Hessian to precondition DFT's steps, 8 runs (95 atoms): 75 to 91 s each on 4 vCPUs, summing to 11 min.", "r²SCAN single point, 54 runs (95 atoms, 6 k-points, charged cell): 14 to 60 s each on 16 vCPUs, summing to 19 min.", "Together these used 13 vCPU-hours."]}}